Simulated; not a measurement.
{"series": "The resistivity of foreign atoms on the Zr site of Zr2Si", "what_changes": "the foreign element", "about": "These values are gathered from the members' own records, and the series may have further members that aren't given here. A pair of members is compared in the methods that have both. The methods disagree on it if two put it in opposite orders, each by more than any stated margin, and it's otherwise too close to tell if one is within that margin. Signs are counted likewise. A percentage is null where the mean size is within the margin. Agreement between methods doesn't show that they're right.", "quantities": [{"quantity": "the added resistivity in the dilute limit, in µΩ·cm per at.%, as a mean over directions", "methods_and_checks": ["The cold residual resistivity of a lone relaxed defect, by plane-wave PAW DFT, with no spin–orbit coupling. This method passed its lab check on elemental metals. The main method differed from the measured residual resistivities of 67 solutes and vacancies, in 12 elemental metals, by 30% on average, where our limit for passing is 35%. The 6 vacancies were off by a factor of 1.6 on average (5 too high), and the 12 solutes in cobalt by a factor of 1.6 on average (11 too low). The worst was a magnetic solute, too low by a factor of 4.9 in r²SCAN, but within a quarter in three other functionals. The main method differed from 6 less certain values, among them Ru's only two, by a factor of 2.3 on average. We found no measurement for Rh, Ir or a compound."], "members": [{"member": "C begun on the Zr site, with a host atom displaced", "note": "A host atom has moved 2.20 Å from its site, so the name says only how the defect began, and the method is less reliable for it.", "r²SCAN": 62.2, "PBEsol": 61.2, "RPBE": 55.7, "LAK": 65.1}, {"member": "N bound to a vacancy on the Zr site", "r²SCAN": 69.2, "PBEsol": 65.1, "RPBE": 64.7, "LAK": 75.3}, {"member": "O bound to a vacancy on the Zr site", "r²SCAN": 75.7, "PBEsol": 68.1, "RPBE": 69.2, "LAK": 85.1}, {"member": "Cl bound to a vacancy on the Zr site", "r²SCAN": 67.6, "PBEsol": 62.8, "RPBE": 61.7, "LAK": 74.0}], "agreement": {"margin": 0.1, "all methods": {"on_each_member's_sign": {"agree": 4, "disagree": 0}, "on_each_pair's_order": {"agree": 6, "disagree": 0}}, "PBEsol against r²SCAN": {"on_each_member's_sign": {"agree": 4, "disagree": 0}, "on_each_pair's_order": {"agree": 6, "disagree": 0}, "mean_difference": -4.38, "mean_absolute_difference_as_percent_of_the_mean_size": 6.4, "mean_absolute_difference_in_changes_between_members_as_percent_of_their_mean_size": 48.7}, "RPBE against r²SCAN": {"on_each_member's_sign": {"agree": 4, "disagree": 0}, "on_each_pair's_order": {"agree": 6, "disagree": 0}, "mean_difference": -5.85, "mean_absolute_difference_as_percent_of_the_mean_size": 8.5, "mean_absolute_difference_in_changes_between_members_as_percent_of_their_mean_size": 15.7}, "LAK against r²SCAN": {"on_each_member's_sign": {"agree": 4, "disagree": 0}, "on_each_pair's_order": {"agree": 6, "disagree": 0}, "mean_difference": 6.2, "mean_absolute_difference_as_percent_of_the_mean_size": 9.0, "mean_absolute_difference_in_changes_between_members_as_percent_of_their_mean_size": 47.0}}}]}